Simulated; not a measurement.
{"formula": "KNaMgO2", "space_group": "C2/c", "property": "effective masses", "method": {"name": "r²SCAN without spin–orbit coupling or phonons, as the bare bands' conductivity masses, averaged over each edge's carriers at 300 K", "program": "The DFT code and BoltzTraP2 26.3.1", "known_error": "We have no test on bands as narrow as its holes', whose masses depend strongly on the functional, and whose real carriers often hop as small polarons, while in our tests the electrons' masses of 12 semiconductors were 8% off HSE06's."}, "notes": ["A carrier's mass is the harmonic mean over directions.", "The distance to the next band is the least at one k-point, among the states within 0.1 eV of the edge.", "The remaining notes are on the crystal's structure and ground state.", "The gap in r²SCAN is typically 20 to 30% too narrow, by our tests."], "values": {"electron_mass_mₑ": 0.41, "electron_masses_by_direction_mₑ": {"at 14° from a": 0.38, "along b": 0.41, "at 14° from the normal to the ab plane": 0.43}, "electron_density_of_states_mass_mₑ": 0.4, "effective_density_of_conduction_states_at_300_K_per_cm3": 6.4e+18, "conduction_bottom_at": "Γ", "distance_to_the_next_conduction_band_eV": 2.35, "hole_mass_mₑ": 6.1, "hole_masses_by_direction_mₑ": {"along b": 4.9, "at 8° from a": 5.9, "at 8° from the normal to the ab plane": 8.2}, "hole_density_of_states_mass_mₑ": 7.1, "effective_density_of_valence_states_at_300_K_per_cm3": 4.8e+20, "valence_top_at": "Γ", "distance_to_the_next_valence_band_eV": 0.02}, "structure": {"cell": {"a": 7.006, "b": 9.731, "c": 5.478, "beta": 126.04}, "sites": [["K", "4e", 0, 0.1302, 0.25], ["Na", "4e", 0, 0.7761, 0.25], ["Mg", "4e", 0, 0.4943, 0.25], ["O", "8f", 0.1762, 0.3929, 0.1292]], "relaxed_in": "r²SCAN", "starting_structure": "a calculated one, made by putting other elements into a structure from the Materials Project or the Crystallography Open Database and relaxing it with the learned potential PET-OMat"}, "ground_state": {"method": "r²SCAN", "program": "dft", "energy_above_hull_meV_per_atom": 8, "magnetic_order": "none"}, "run_times": {"this_property": ["r²SCAN single point with band energies (10 atoms, 60 k-points, bands at 109 k-points): 10 s on 4 vCPUs (AMD EPYC).", "r²SCAN single point with band energies, 4 runs (10 atoms, 60 k-points): from 4 s (bands at 213 k-points) to 11 s (bands at 320 k-points) on 16 vCPUs, summing to 26 s.", "BoltzTraP2, band interpolation and Boltzmann transport (10 atoms, 7 bands, 589 irreducible k-points): 8 s on 4 vCPUs (Intel Xeon).", "Together these used 8.1 vCPU-minutes."]}}